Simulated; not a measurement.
{"formula": "EuCrTeO6", "space_group": "P-31c", "property": "phonon spectrum", "method": {"name": "harmonic phonons by finite displacements in r²SCAN", "program": "The DFT code for the forces and phonopy 4.13 for the interpolation, with our own scripts for the force constants and sums", "known_error": "In our tests on crystals that r²SCAN makes magnetic metals, the highest optical frequency at Γ, without any longitudinal shift, was typically 4% from the measured one and at worst 19% (12 crystals), but it gave a stable ferromagnet (hcp Co) a large imaginary mode in two programs."}, "notes": ["The force constants are from frozen waves at 6 distinct wavevectors, on a superlattice that is at least 10 Å across.", "Its magnetic state has less symmetry than its space group, as has any distortion that comes with it, which can split modes, and where it makes two kinds of one named point, the softer is listed.", "The electrons are smeared by 0.15 eV, which weakens any anomaly that comes from the Fermi surface.", "The sums over the modes are given whether or not the crystal survives to each temperature, and leave out anharmonicity, thermal expansion, the electrons' part and the spins' part.", "The k-points can move a metal's low modes far: in our tests a denser mesh raised one by half in one metal, and made a large imaginary one real in another.", "An instability that the Fermi surface causes between the calculated wavevectors could be missed, as could a weak one to a uniform strain.", "The Debye temperature is that of a Debye spectrum with the same mean frequency, and can lie far from the usual one, which rests on the sound waves.", "The dispersion's lines are in the reciprocal axes of the conventional cell, and run from Γ up to the wave that doubles the primitive cell. A point with * is interpolated, which is least sure for the lowest branches, and can make a real mode imaginary. The moments make some equivalent directions unlike. Each line is only one of those, and its indices don't say which.", "The values leave out spin–orbit coupling.", "The remaining notes are on the crystal's structure and ground state.", "r²SCAN puts Eu's filled 4f levels too high, which narrows the gap of a compound of divalent Eu or closes it, and its volume can be 5% too small. It also binds trivalent Eu too weakly, by about 0.6 eV for each Eu atom beyond its usual error, in our test against measurement.", "Beside the open 4f shell of trivalent Ce, Eu or Yb, the gap in r²SCAN usually opens at the 4f levels, and was 4 to 8 times too narrow in our tests on five oxides.", "r²SCAN can choose the wrong magnetic order, or give one to a crystal that really has none."], "caution": "Some of these results are doubtful; see the notes after them.", "structure": {"cell": {"a": 5.128, "c": 10.121}, "sites": [["Eu", "2b", 0, 0, 0], ["Cr", "2c", "1/3", "2/3", 0.25], ["Te", "2d", "2/3", "1/3", 0.25], ["O", "12i", 0.0053, 0.3721, 0.6438]], "relaxed_in": "r²SCAN", "starting_structure": "a calculated one from the Materials Project"}, "values": {"has_imaginary_modes": false, "highest_frequency_cm-1": 692, "optical_frequencies_at_gamma_cm-1": [79, 88, 100, 100, 127, 131, 131, 138, 148, 208, 212, 214, 221, 243, 249, 275, 290, 319, 322, 326, 335, 335, 342, 365, 367, 368, 370, 426, 429, 441, 446, 497, 497, 501, 503, 529, 540, 553, 567, 570, 571, 572, 572, 608, 660, 661, 664, 664, 669, 679, 685], "frequencies_at_zone_boundary_cm-1": {"A": [45, 45, 51, 51, 79, 79, 120, 120, 123, 123, 152, 152, 210, 210, 228, 228, 234, 234, 280, 280, 329, 329, 330, 330, 335, 335, 366, 366, 369, 369, 433, 433, 437, 437, 499, 499, 500, 500, 534, 534, 556, 556, 564, 564, 578, 578, 642, 642, 657, 657, 667, 667, 684, 684], "M": [49, 76, 79, 102, 102, 105, 118, 118, 137, 142, 151, 172, 200, 206, 239, 240, 241, 249, 272, 281, 283, 291, 301, 304, 311, 318, 373, 376, 378, 382, 454, 459, 481, 483, 487, 489, 491, 497, 514, 517, 540, 540, 586, 588, 598, 600, 606, 610, 665, 665, 674, 675, 688, 691], "L": [74, 74, 86, 86, 98, 98, 118, 118, 142, 142, 161, 161, 203, 203, 234, 234, 254, 254, 275, 275, 286, 286, 301, 301, 316, 316, 377, 377, 378, 378, 456, 456, 483, 483, 487, 487, 494, 494, 518, 518, 539, 539, 580, 580, 604, 604, 614, 614, 658, 658, 678, 678, 690, 690]}, "dispersion_cm-1": {"(ζ, 0, 0)": {"ζ = 0": [0, 0, 0, 79, 88, 100, 100, 127, 131, 131, 138, 148, 208, 212, 214, 221, 243, 249, 275, 290, 319, 322, 326, 335, 335, 342, 365, 367, 368, 370, 426, 429, 441, 446, 497, 497, 501, 503, 529, 541, 553, 567, 570, 571, 572, 572, 608, 660, 661, 663, 663, 669, 679, 685], "ζ = 1/4*": [52, 70, 72, 94, 95, 104, 112, 115, 129, 136, 143, 167, 192, 198, 223, 231, 245, 246, 272, 281, 298, 309, 319, 324, 325, 333, 369, 373, 374, 376, 445, 446, 453, 462, 491, 495, 496, 497, 529, 537, 538, 545, 575, 580, 587, 593, 605, 638, 660, 664, 668, 675, 686, 687], "ζ = 1/2": [49, 76, 79, 102, 102, 105, 118, 118, 137, 142, 151, 172, 200, 206, 239, 240, 241, 249, 272, 281, 283, 291, 301, 304, 311, 318, 373, 376, 378, 382, 454, 459, 481, 483, 487, 489, 491, 497, 514, 517, 540, 540, 586, 588, 598, 600, 606, 610, 665, 665, 674, 675, 688, 691]}, "(ζ, ζ, 0)": {"ζ = 0": [0, 0, 0, 79, 88, 100, 100, 127, 131, 131, 138, 148, 208, 212, 214, 221, 243, 249, 275, 290, 319, 322, 326, 335, 335, 342, 365, 367, 368, 370, 426, 429, 441, 446, 497, 497, 501, 503, 529, 541, 553, 567, 570, 571, 572, 572, 608, 660, 661, 663, 663, 669, 679, 685], "ζ = 1/3*": [81, 83, 89, 94, 115, 122, 125, 130, 143, 145, 146, 149, 208, 214, 214, 219, 252, 252, 268, 268, 289, 292, 322, 322, 330, 334, 334, 337, 379, 387, 468, 469, 482, 482, 487, 489, 495, 495, 507, 509, 542, 542, 589, 592, 595, 604, 604, 609, 664, 666, 678, 678, 688, 692], "ζ = 1/2": [52, 79, 84, 100, 102, 107, 117, 119, 136, 145, 154, 171, 201, 208, 240, 241, 243, 250, 269, 274, 285, 290, 301, 305, 316, 318, 371, 376, 378, 382, 457, 465, 482, 485, 487, 488, 491, 497, 514, 518, 539, 541, 588, 588, 593, 604, 607, 613, 664, 665, 676, 679, 686, 689]}, "(0, 0, ζ)": {"ζ = 0": [0, 0, 0, 79, 88, 100, 100, 127, 131, 131, 138, 148, 208, 212, 214, 221, 243, 249, 275, 290, 319, 322, 326, 335, 335, 342, 365, 367, 368, 370, 426, 429, 441, 446, 497, 497, 501, 503, 529, 541, 553, 567, 570, 571, 572, 572, 608, 660, 661, 663, 663, 669, 679, 685], "ζ = 1/4*": [23, 25, 41, 67, 73, 109, 111, 111, 128, 129, 143, 153, 208, 211, 218, 225, 238, 244, 276, 286, 323, 324, 328, 333, 333, 340, 366, 367, 368, 370, 428, 431, 439, 443, 497, 498, 500, 502, 531, 538, 554, 562, 566, 567, 576, 576, 620, 658, 658, 661, 666, 666, 682, 685], "ζ = 1/2": [45, 45, 51, 51, 79, 79, 120, 120, 123, 123, 152, 152, 210, 210, 228, 228, 234, 234, 280, 280, 329, 329, 330, 330, 335, 335, 366, 366, 369, 369, 433, 433, 437, 437, 499, 499, 500, 500, 534, 534, 556, 556, 564, 564, 578, 578, 642, 642, 657, 657, 667, 667, 684, 684]}}, "density_of_states": {"bin_width_cm-1": 40, "percent_of_modes": [0, 4, 10, 6, 4, 5, 7, 7, 5, 6, 0, 6, 10, 6, 7, 4, 7, 4]}, "mean_frequency_cm-1": 374, "mean_frequency_by_element_cm-1": {"Eu": 114, "Cr": 321, "Te": 248, "O": 447}, "debye_temperature_of_the_mean_frequency_K": 717, "widest_gap_cm-1": 37, "branch_groups": [{"branches": 30, "range_cm-1": [0, 389], "kinetic_energy_percent": {"O": 48, "Eu": 20, "Te": 17, "Cr": 16}}, {"branches": 24, "range_cm-1": [426, 692], "kinetic_energy_percent": {"O": 91}}], "zero_point_energy_meV_per_atom": 69.5, "vibrational_free_energy_meV_per_atom": {"50 K": 69, "100 K": 68, "200 K": 59, "298 K": 44, "600 K": -40, "1000 K": -205}, "vibrational_entropy_J_per_K_mol_atoms": {"50 K": 1.3, "100 K": 4.6, "200 K": 12.0, "298 K": 18.6, "600 K": 33.4, "1000 K": 45.5}, "isochoric_heat_capacity_J_per_K_mol_atoms": {"50 K": 2.9, "100 K": 7.2, "200 K": 14.4, "298 K": 18.6, "600 K": 23.0, "1000 K": 24.2}, "isochoric_specific_heat_at_298_K_J_per_g_K": 0.392, "mean_on_site_force_constant_N_per_m": {"Eu": 139, "Cr": 379, "Te": 677, "O": 215}, "rms_displacement_along_one_axis_at_298_K_Å": {"Eu": 0.074, "Cr": 0.065, "Te": 0.059, "O": 0.082}, "rms_displacement_along_one_axis_at_0_K_Å": {"Eu": 0.033, "Cr": 0.037, "Te": 0.029, "O": 0.055}, "rms_displacement_by_axis_at_298_K_Å": {"Eu": {"c": 0.065, "perpendicular to c": 0.078}, "Cr": {"c": 0.073, "perpendicular to c": 0.06}, "Te": {"c": 0.066, "perpendicular to c": 0.056}, "O": {"c": 0.085, "perpendicular to c": 0.08}}}, "ground_state": {"method": "r²SCAN", "program": "dft", "energy_above_hull_meV_per_atom": 0, "magnetic_order": "ferromagnetic", "kind_of_order_is_decided_in_this_method": false}, "notes_on_the_results": {"notes": ["The zone's boundary is listed only where a wave doubles the cell. The softest mode there has 32% of its kinetic energy on Eu, 31% on Te, 23% on O and 13% on Cr, and moves the atoms mostly perpendicular to c.", "It's calculated as a metal, without LO–TO splitting, so if the real crystal has a gap, the top of each band of modes may be too low.", "The forces are those of its calculated ferromagnetic order at 0 K.", "The remaining notes are on the crystal's structure and ground state.", "Learned potentials relaxed some other structures of this formula and put them higher, and DFT didn't calculate them, so one may still be lower.", "Its Eu has a moment of about 6 μB, which marks it as trivalent, or nearly so. The real trivalent ion has no moment in its ground state, since its orbital moment, which is left out here, cancels its spin. r²SCAN also puts its one empty majority-spin 4f level at or just above the Fermi level, which closes any real gap or makes it far too narrow.", "The magnetic order is undecided, since the lowest states are too close to rank with confidence.", "A distortion to a lower symmetry strains the crystal by up to 0.3%, which is averaged out in the structure that is given."]}, "run_times": {"this_property": ["r²SCAN single point, 134 runs (spin-polarised): from 31 s (18 atoms, 192 k-points) to 3.5 min (36 atoms, 96 k-points) on 16 vCPUs (AMD EPYC), summing to 5.3 h.", "phonopy, phonon spectrum and thermal properties from given force constants (18 atoms): 2 s on 4 vCPUs (AMD EPYC).", "phonopy, phonon density of states from given force constants (18 atoms): 1 s on 4 vCPUs (AMD EPYC).", "phonopy, phonon dispersion from given force constants (18 atoms): 1 s on 4 vCPUs (AMD EPYC).", "Together these used 85 vCPU-hours."]}}